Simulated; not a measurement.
{"formula": "Cd3ZnTe4", "space_group": "P-43m", "property": "barrier to an ion's migration", "of": {"ion": "Zn", "charge": 2, "mechanism": "vacancy", "path": "the easiest"}, "method": {"name": "r²SCAN+rVV10 in a supercell, on paths from nudged elastic bands in the learned potential PET-MAD", "program": "The DFT code, with UPET 0.3.1 and ASE 3.30 for the paths", "known_error": "For doubly charged ions in crystals without moments we have compared only four barriers with measurements, which plain r²SCAN missed by 0.1 to 0.3 eV, three of them too low."}, "notes": ["The barrier is the least energy, above the lowest form of one isolated vacancy, at which the hops that were found join into an endless path. The energy to make the vacancy, its binding to other defects, and zero-point motion are left out.", "The supercell has 64 atoms and repeats every 12.8 Å, with the crystal's lattice held. The vacancy is made by removing Zn²⁺, against a uniform background charge, so no polaron goes with it.", "The potential's own values and the size corrections come from structures that the learned potential PET-MAD relaxed and DFT didn't. The potential was trained on r²SCAN, and has no notion of charge.", "Each energy has its own size correction, for the strain between the defect and its periodic copies, which the potential finds in a cell of 256 atoms. By a sum over point charges, the charge's interaction with its copies makes the barrier too high by about 2.0 eV divided by the static permittivity, which wasn't calculated.", "The search follows a limited number of forms and hops, and can miss a lower path.", "Fixed settings of the search for hops, unless a run says otherwise: BFGS relaxes the defect's forms to 0.015 eV/Å or for 150 steps, whichever comes first. A band starts with 5 to 9 images between its ends, and has springs of 1 eV/Å² and the improved tangent. FIRE moves it to 0.3 eV/Å or for 25 steps, and then, with its top image climbing and looser limits for the others, to 0.04 eV/Å or for 80 steps. A band that passes a resting place is split there. A top image that hasn't settled is then moved on its own, by BFGS. A hop is given up if its ends relax to other places, if over 0.12 eV/Å is left on its top image, or if an atom jumps over 2.2 Å between images. In a larger cell BFGS relaxes each form and saddle to 0.01 eV/Å or for 110 steps, with a saddle kept from moving along its band. Any band still running 120 minutes into the search is stopped, and so is any relaxation at 180 minutes.", "Fixed settings of DFT's correction of a hop: it takes up to 10 quasi-Newton steps, which start from the potential's force constants and move no atom over 0.2 Å. They end once the next is predicted to change the energy by under 0.02 eV, or 0.06 after the last that is allowed, and that change is added. A saddle whose first forces reach 0.15 eV/Å (rms) is also tested by a step off it, if any step is left.", "The values leave out spin–orbit coupling.", "The remaining notes are on the crystal's structure and ground state.", "The gap in r²SCAN+rVV10 is typically 20 to 30% too narrow, by our tests.", "With spin–orbit coupling a gap in r²SCAN+rVV10 is usually too narrow, so it needn't be nearer the real one than the gap without."], "caution": "Some of these results are doubtful; see the notes after them.", "values": {"barrier_by_its_own_sites_alone_eV": 1.32, "path_crosses_the_crystal": "in all three directions", "hops_calculated_in_DFT": [{"between": "two Zn sites", "length_Å": 6.41, "direction": "along ⟨100⟩", "saddle_above_the_lowest_form_eV": 1.32}], "neighbours_of_the_moving_ion": {"at_the_limiting_saddle": "4 Te at 2.62 to 2.81 Å and 4 Cd at 3.39 Å", "nearest_other_atom_there": "Te at 4.62 Å", "nearest_Te_there_had_they_not_moved": "2.55 to 2.95 Å", "nearest_Te_when_it_is_on_its_lattice_site": "4 at 2.66 Å"}, "size_correction_in_the_barrier_eV": -0.23, "by_the_learned_potential_alone": {"barrier_by_its_own_sites_alone_eV": 1.5, "energies_along_the_limiting_hop_without_size_correction_eV": [0.0, 0.16, 0.7, 1.5, 1.72, 1.72, 1.72, 1.59, 0.82, 0.2, 0.0], "limiting_hop_bows_by_Å": 0.2}}, "structure": {"cell": {"a": 6.406}, "sites": [["Cd", "3c", 0, 0.5, 0.5], ["Zn", "1a", 0, 0, 0], ["Te", "4e", 0.2393, 0.2393, 0.2393]], "relaxed_in": "r²SCAN+rVV10", "starting_structure": "an ordered model of a disordered alloy, made by putting other elements into a structure from the Materials Project or the Crystallography Open Database and relaxing it with the learned potential PET-OMat"}, "ground_state": {"method": "r²SCAN+rVV10", "program": "dft", "energy_above_hull_meV_per_atom": 8, "magnetic_order": "none"}, "notes_on_the_results": {"notes": ["Only hops between Zn's own sites were tried, and the limiting one is 6.41 Å long, while Cd has like sites 4.53 Å from them. A path by way of those is probably lower, so this needn't be Zn's real barrier. In three zinc-blende alloys, an ion's barrier by such long hops was 1.7 to 2.3 times that by short ones, at a composition where it had most of the sites.", "For the vacancy, DFT's energy is that of a structure which the potential relaxed and DFT didn't, since DFT's forces on it were already small.", "On the potential's vacancy and saddle, r²SCAN+rVV10 found forces of 0.05 eV/Å (rms). Relaxing the saddle in r²SCAN+rVV10 moved atoms by up to 0.10 Å. That took 1 step for the saddle.", "In the supercell the potential has 1.72 eV for the saddle that limits its own easiest path, and on the same structures, with no atom moved, a second potential, PET-OMat, has 1.54 eV."]}, "run_times": {"this_property": ["The learned potential PET-MAD, relaxations and nudged elastic bands for a vacancy's hops (63 atoms, at least 2 paths, minima and saddles relaxed again with 255 atoms): 6.8 min on 16 vCPUs (AMD EPYC).", "The learned potential PET-MAD, finite-difference Hessian to precondition DFT's steps, 2 runs (63 atoms): 60 to 65 s each on 4 vCPUs (AMD EPYC).", "r²SCAN+rVV10 single point, 3 runs (63 atoms, 1 k-point, charged cell): 18 to 23 s each on 16 vCPUs (AMD EPYC), summing to 61 s.", "Together these used 2.2 vCPU-hours."]}}